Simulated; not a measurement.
{"formula": "TiRh", "space_group": "P4/mmm", "property": "the elastic constants, and the bulk, shear and Young's moduli, in a hybrid", "method": {"name": "small strains in a hybrid, starting from the crystal as relaxed in r²SCAN0", "program": "dft", "run_in": "r²SCAN0", "in_general": "The crystal is strained slightly along each independent direction, in the hybrid that relaxed it and its own magnetic order. Each cell's atoms are relaxed on a coarse k-mesh, and r²SCAN's change of stress on a fine one corrects for that, except in a magnetic or correlated insulator, or where a strain nearly closes r²SCAN's gap. The moduli are Hill's means at 0 K. The DFT code relaxes the crystal and each strained cell's atoms, and gives the stresses. Our own scripts combine them and fit the constants.", "caveats": ["Those differ slightly, which adds to the error of any difference between the runs, and can by itself fail a check."]}, "caution": "Some of these results are doubtful; see the notes after them.", "values": {"bulk_modulus_in_GPa": null, "shear_modulus_in_GPa": null, "Young's_modulus_in_GPa": null}, "structure": {"cell": {"a": 2.926, "c": 3.387}, "sites": [["Ti", "1a", 0, 0, 0], ["Rh", "1d", 0.5, 0.5, 0.5]], "relaxed_in": "r²SCAN0", "starting_structure": "a calculated one from the Materials Project"}, "notes_on_the_results": {"notes": ["There are no reliable elastic constants in r²SCAN0. A strained cell lies 28.0 meV per atom lower than it would if its stress were linear in the strain, so the stresses give no reliable elastic constants. That can happen where a strain lets an open shell's orbitals or spins settle into another state, or where the crystal is near an instability.", "A linear fit to the stresses all the same gives, in GPa, C₁₁ = 307, C₁₂ = 211, C₁₃ = 152, C₃₃ = 335, C₄₄ = 60.1, C₆₆ = 57.6 (atoms relaxed under strains of about 2%, x along a and y in the plane of a and b). Hill's mean of those gives a bulk modulus of 220 GPa and a shear modulus of 62.7 GPa. These numbers may be far off, and don't count as results."]}, "run_times": {"this_calculation": ["r²SCAN relaxation in a fixed cell for the elastic constants, 10 runs (4 atoms, 6,875 k-points, spin-polarised, 1 step): 13 s to 3.0 min each on 16 vCPUs, summing to 9.0 min.", "r²SCAN0 relaxation in a fixed cell for the elastic constants, 8 runs (4 atoms, 432 k-points, spin-polarised, 1 step): 87 s to 11 min each on 16 vCPUs (AMD EPYC), summing to 38 min.", "r²SCAN single point for the elastic constants, 18 runs (4 atoms, spin-polarised): from 8 s (432 k-points) to 26 s (1,014 k-points) on 4 vCPUs, summing to 4.4 min.", "r²SCAN single point for the elastic constants, 7 runs (4 atoms, 6,875 k-points, spin-polarised): 25 s to 2.5 min each on 16 vCPUs, summing to 6.4 min.", "r²SCAN0 single point for the elastic constants, 4 runs (4 atoms, 1,014 k-points, spin-polarised): 9.6 to 52 min each on 16 vCPUs, summing to 2.1 h.", "Together these used 48 vCPU-hours."]}}